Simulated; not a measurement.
{"formula": "AgAs2O6", "space_group": "C2/m", "property": "electric field gradients and quadrupole couplings", "method": {"name": "r²SCAN", "program": "dft", "known_error": "In our tests on 74 crystals, none a known magnet or with a U, 83 quadrupole couplings lay typically 10% from the measured ones, but small ones can be far off, and in four salts with nearly degenerate d orbitals Fe's Mössbauer splittings were mostly 1.6 to 3 times too large."}, "notes": ["The gradients are for atoms at rest. Vzz is the tensor's principal value of largest size. A coupling is the size of eQVzz/h, for the isotope's tabulated quadrupole moment Q (Stone, IAEA, INDC(NDS)-0833, 2021). A site's number counts its element's sites in the structure's order.", "The gradients are those of the magnetic state, whose order, uneven filling of the orbitals or slight distortion can give a site a gradient or an asymmetry that the structure's symmetry forbids. Where it makes a site's atoms differ, the largest is given. An NQR line leaves out the hyperfine field of that order, which would split it.", "The remaining notes are on the crystal's structure and ground state.", "r²SCAN can choose the wrong magnetic order, or give one to a crystal that really has none."], "caution": "The crystal's structure or ground state is in some doubt; see the notes after the results.", "values": {"sites": {"Ag": {"Vzz_1e21_V_per_m2": 16.7, "asymmetry": 0.01}, "As": {"Vzz_1e21_V_per_m2": -2.87, "asymmetry": 0.56, "Vzz_axis": "at 22° to its shortest bond (to O)", "isotope": "75As", "quadrupole_coupling_size_MHz": 21.6, "highest_NQR_line_MHz": 11.4}, "O1": {"Vzz_1e21_V_per_m2": -14.9, "asymmetry": 0.09, "isotope": "17O", "quadrupole_coupling_size_MHz": 9.2, "highest_NQR_line_MHz": 2.76}, "O2": {"Vzz_1e21_V_per_m2": -12.8, "asymmetry": 0.63, "isotope": "17O", "quadrupole_coupling_size_MHz": 7.9, "highest_NQR_line_MHz": 2.22}}}, "structure": {"cell": {"a": 4.834, "b": 8.463, "c": 4.86, "beta": 95.47}, "sites": [["Ag", "2a", 0, 0, 0], ["As", "4h", 0, 0.3299, 0.5], ["O", "4i", 0.3567, 0, 0.2917], ["O", "8j", 0.2088, 0.1877, 0.7113]], "relaxed_in": "r²SCAN", "starting_structure": "a calculated one, made by putting other elements into a structure from the Materials Project or the Crystallography Open Database and relaxing it with the learned potential PET-OMat"}, "ground_state": {"method": "r²SCAN", "program": "dft", "energy_above_hull_meV_per_atom": 7, "magnetic_order": "antiferromagnetic", "kind_of_order_is_decided_in_this_method": false}, "notes_on_the_results": {"notes": ["By Löwdin's projections, As's p orbital along the axis of Vzz holds 0.66 electrons, and the two across it 0.66 each on average. These counts move charge from anions to cations, so they compare only between sites with like neighbours, and to about 0.03 electron. In our tests an imbalance of under 0.2 electron followed the gradient poorly.", "The remaining notes are on the crystal's structure and ground state.", "The crystal's relaxation began in space group P-31m with 9 atoms in the primitive cell, and didn't keep that symmetry.", "The crystal lies 7 meV per atom above another structure of this formula, one from our own calculations in space group C2/c.", "The magnetic order is undecided, since the states that were compared may fill their orbitals differently.", "Against the structure on which the magnetic orders were first compared, the lowest one's relaxation strains the crystal by up to 5.0% and shifts atoms by up to 0.10 Å.", "Without a U, the gap in r²SCAN of a compound with moments on an open d shell can be several times too narrow."]}, "run_times": {"this_property": ["r²SCAN single point with electric field gradients (18 atoms, 500 k-points, spin-polarised): 34 s on 16 vCPUs (AMD EPYC).", "r²SCAN single point (18 atoms, 500 k-points, spin-polarised): 40 s on 16 vCPUs (AMD EPYC).", "Together these used 20 vCPU-minutes."]}}